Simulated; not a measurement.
{"formula": "Li2BaGeS4", "space_group": "I-42m", "property": "Bader charges", "method": {"name": "r²SCAN, with Bader's analysis of the density", "program": "our DFT code", "known_error": "In our tests on over 100 crystals, our DFT code's and VASP's mean charges of an element differed by 0.01 e in the median, and by about 0.3 e at most, in perchlorates, where our DFT code's match a calculation with all the electrons."}, "notes": ["A Bader charge is not an oxidation state: in a salt it's usually smaller, and in an alloy it also counts how the atoms share the space.", "Our own script averages the atoms' charges, and gives any maximum of the density on a bond between two like atoms of a non-metal or metalloid to those atoms.", "The remaining notes are on the crystal's structure and ground state.", "The gap in r²SCAN is typically 20 to 30% too narrow, by our tests."], "structure": {"cell": {"a": 6.667, "c": 8.141}, "sites": [["Li", "4d", 0, 0.5, 0.25], ["Ba", "2a", 0, 0, 0], ["Ge", "2b", 0, 0, 0.5], ["S", "8i", 0.1916, 0.1916, 0.3415]], "relaxed_in": "r²SCAN", "starting_structure": "a calculated one, made by putting other elements into a structure from the Materials Project or the Crystallography Open Database and relaxing it with the learned potential PET-OMat"}, "values": {"mean_charges_e": {"Li": 0.9, "Ba": 1.51, "Ge": 1.46, "S": -1.19}, "mean_basin_volumes_Å3": {"Li": 4.1, "Ba": 26.3, "Ge": 12.4, "S": 33.5}}, "ground_state": {"method": "r²SCAN", "program": "our DFT code", "energy_above_hull_meV_per_atom": 0, "magnetic_order": "none"}, "run_times": {"this_property": ["Our DFT code, r²SCAN single point with Bader charges (8 atoms, 192 k-points): 14 s on 4 vCPUs (Intel Xeon)."]}}